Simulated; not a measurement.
{"formula": "Cs2MgHF3", "space_group": "Immm", "property": "band gap", "method": {"name": "HSE06, without phonons or spin–orbit coupling, but for the values that name the coupling", "program": "dft"}, "notes": ["HSE06's band edges were sought on its k-mesh, at points where the ground state's bands lie at or near their edges, and where its own levels pointed to a narrower gap. So a place that symmetry doesn't fix is usually taken from those bands, and is only rough.", "Coordinates of k are in the reciprocal axes of the conventional cell."], "values": {"band_gap_eV": 5.73, "gap_type": "indirect", "valence_top_at": "near k = (0, 0.52, 0)", "conduction_bottom_at": "near k = (0, 0, 0.5)", "least_direct_gap_eV": 6.32, "least_direct_gap_at": "near k = (0, 0, 0.73)", "band_gap_with_spin_orbit_eV": 5.74}, "structure": {"cell": {"a": 4.17, "b": 4.248, "c": 14.714}, "sites": [["Cs", "4i", 0, 0, 0.3498], ["Mg", "2a", 0, 0, 0], ["H", "2d", 0.5, 0, 0.5], ["F", "2b", 0, 0.5, 0.5], ["F", "4i", 0, 0, 0.134]], "relaxed_in": "r²SCAN", "starting_structure": "a calculated one from the Alexandria database"}, "ground_state": {"method": "r²SCAN", "program": "dft", "energy_above_hull_meV_per_atom": 23, "band_gap_eV": 4.96, "magnetic_order": "none"}, "notes_on_the_results": {"notes": ["The gap with spin–orbit coupling is HSE06's, plus the 0.01 eV that the coupling adds to the gap in r²SCAN on this structure."], "on_the_method": {"known_error": "In our tests on ten ionic halides to which it gave 4 to 6 eV, HSE06 was 1.1 to 2.6 eV narrower than the measured band gap."}}, "run_times": {"this_property": ["HSE06 single point with band energies (7 atoms, 64 k-points, bands at 7 k-points): 8 s on 16 vCPUs (Intel Xeon).", "r²SCAN+SOC single point with band energies (7 atoms, 64 k-points, with a search for the band edges over many further k-points): 9 s on 16 vCPUs (Intel Xeon).", "Together these used 4.5 vCPU-minutes.", "Of these, the runs added for a study of the band edges with spin–orbit coupling (methods run: r²SCAN+SOC) used 2.4 vCPU-minutes.", "A calculation may also rest on runs that weren't added for it."]}}